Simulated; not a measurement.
{"material": "amorphous SiO₂/largely crystalline HfO₂ with an oxide layer of 75% Cs and 25% Ga", "family": "dipole layers between amorphous silica and largely crystalline hafnia", "design": {"dopant": "Ga", "codopant": "Cs", "share": 75}, "added_cations_1e14_per_cm2": {"Cs": 5.44, "Ga": 1.81}, "method": "Learned potentials made this structure. NEP89 quenched the two films, and PET-MAD relaxed them, and then, with every mass set to 25 u, melted the middle of the stack at 5000 K, held it at 3200 K for 4.5 ps, cooled it to 1400 K in 9 ps and then to 100 K, and relaxed it. r²SCAN at 500 eV (PAW, Γ point, dipole correction) then relaxed it for up to 12 steps, towards 0.12 eV/Å. Atoms tagged 0 stayed where the potentials put them, and those tagged 2 moved as one body. The undoped stacks' and crystalline oxides' values were calculated beforehand in the DFT code, with the same PAW files. A threshold shift is the vacuum step of a blank, which is the same stack with a layer of HfO₂, less this stack's.", "check_against_measurements": "This method missed its check: for six elements, differences between mean shifts were 0.32 V off, where 0.25 was allowed and predicting no change gives 0.44. That supports a large change's direction, and not its size. The other quantities are unchecked. No measured shift was compared for Cs. No measured shift was compared for Ga.", "limits": "There is no silicon channel, gate metal or fixed charge, and the layer was put at the interface by hand. The potentials have no explicit long-range electrostatics. PET-MAD's energies favour large dipoles more than r²SCAN's do, so it probably exaggerates differences between layers. The slab's free faces can set its gap. The melt's height is fixed by an assumed volume for each oxide, which the added thickness mostly repeats.", "note": "This is one small glass. Its step scatters from glass to glass by 0.6 to 1.2 V, depending on the layer, so only the mean of many is a prediction. A state's shares are as the DFT code divides it among the atoms, and another division would give other shares.", "zero_of_the_shifts": "The blank only adds HfO₂ to HfO₂, which should shift nothing, yet its vacuum step lies 0.26 ± 0.05 V from that of the stack with no layer, for an unknown cause. So the zero of these shifts is unsure by about that much, and those from the blank were mostly more negative than the measured ones.", "threshold_shift_of_all_cells_V": {"mean": -1.679, "standard_error": 0.126, "cells": 123, "mean_from_the_stack_with_no_layer": -1.419}, "r2SCAN": {"vacuum_step_hafnia_less_silica_eV": 0.565, "slab_gap_eV": 3.063, "highest_filled_state_shares": {"O": 0.91, "Si": 0.0, "Hf": 0.06, "Ga": 0.0, "Cs": 0.03}, "lowest_empty_state_shares": {"O": 0.65, "Si": 0.25, "Hf": 0.0, "Ga": 0.01, "Cs": 0.08}, "threshold_shift_V": -1.582, "largest_force_left_eV_per_angstrom": 0.103, "dopants": {"Cs": {"effective_coordination_number": 5.18, "oxygen_bond_angstrom": 3.092, "share_of_its_oxygens_on_Si": 0.64, "share_of_its_oxygens_on_Hf": 0.32}, "Ga": {"effective_coordination_number": 3.91, "oxygen_bond_angstrom": 1.844, "share_of_its_oxygens_on_Si": 0.43, "share_of_its_oxygens_on_Hf": 0.57}}, "Si_O_Si_bridges": 46, "oxygens_on_one_Si": 5, "O_O_bonds": 0}, "structure_from_the_learned_potentials": {"cell_angstrom": [10.5, 10.5, 30.0], "elements": "O Si O O O Si Si Si Si O O Si O O O O Si O O O O O O Si O Si O O O O O Si O O O O Si O O Si O O Si O Si Si O O O Si Si Si Si O Si Si O Si O O O Si Si O O O O O O O O O O Hf O O O Hf Hf Hf O O O Hf O O O O Hf Hf Hf Hf O Hf Hf O O O O O Hf Hf O O O Hf Hf Hf O O O O O O O Hf O O O O O O O Hf O O Hf Hf Hf O O Hf O O O O Hf O O O O O O Hf O Ga Cs Cs O Cs O Ga Cs O Cs O Cs O", "tags": "10011101111111000001100011010111011110101011100001010001110100000111000122221112212121111111212211222121222122221112111221121212211122112211221211111111111111", "positions_angstrom": [[5.372, 1.687, 13.147], [4.524, 10.298, 5.832], [1.972, 4.996, 6.378], [3.303, 0.248, 9.654], [0.783, 4.437, 10.046], [3.558, 1.545, 10.637], [3.104, 3.962, 6.949], [2.562, 7.637, 15.311], [4.307, 8.012, 12.961], [1.071, 8.065, 10.362], [8.661, 4.526, 14.538], [6.843, 6.81, 11.518], [3.085, 1.002, 12.111], [6.991, 3.405, 12.738], [4.598, 0.019, 7.47], [3.506, 0.895, 5.169], [0.924, 6.164, 6.844], [7.426, 4.479, 6.226], [9.435, 8.549, 8.542], [1.906, 6.226, 15.532], [3.473, 0.704, 14.733], [1.912, 10.171, 6.774], [0.801, 6.593, 8.413], [9.848, 1.529, 6.177], [7.689, 6.116, 12.729], [8.147, 4.534, 13.057], [3.828, 8.836, 5.608], [4.755, 9.568, 13.032], [4.62, 3.964, 6.281], [0.853, 6.128, 12.095], [2.875, 5.789, 10.585], [10.386, 7.51, 9.369], [3.237, 8.404, 8.127], [5.027, 2.183, 10.69], [7.346, 2.945, 10.403], [4.03, 7.412, 14.447], [4.188, 0.598, 13.288], [7.57, 10.186, 7.426], [9.391, 4.312, 11.927], [2.565, 8.672, 6.652], [7.353, 8.342, 11.139], [9.697, 3.078, 6.583], [6.356, 2.18, 11.707], [5.374, 7.065, 12.183], [1.977, 7.004, 11.265], [2.15, 1.126, 6.052], [9.974, 0.565, 7.49], [9.91, 5.659, 6.46], [6.497, 2.114, 6.813], [2.431, 4.412, 9.807], [7.138, 0.727, 6.242], [6.94, 9.818, 10.512], [8.919, 4.444, 6.931], [8.658, 4.427, 8.55], [4.135, 9.626, 8.755], [7.281, 4.297, 9.516], [5.554, 9.443, 9.64], [10.344, 5.292, 11.09], [6.092, 4.233, 8.428], [2.966, 7.946, 12.058], [2.488, 2.455, 6.948], [8.942, 10.105, 8.308], [6.124, 3.7, 6.884], [1.508, 7.546, 6.17], [8.492, 1.073, 5.397], [6.898, 5.696, 10.33], [8.336, 10.397, 9.775], [9.531, 6.468, 10.284], [3.309, 4.565, 8.414], [6.03, 0.002, 5.296], [0.724, 1.404, 5.32], [2.63, 2.858, 10.308], [3.608, 2.774, 23.013], [5.358, 3.891, 23.294], [0.112, 5.301, 22.812], [5.352, 5.262, 24.763], [3.715, 9.449, 19.259], [7.063, 0.373, 20.666], [7.093, 5.546, 20.661], [7.111, 1.308, 24.404], [7.109, 0.051, 22.822], [3.703, 6.956, 19.128], [1.857, 0.012, 24.776], [5.276, 2.923, 19.146], [7.106, 8.025, 23.005], [5.35, 9.428, 21.238], [1.86, 9.358, 21.178], [9.105, 9.335, 17.593], [2.0, 8.148, 19.452], [3.595, 0.359, 20.672], [0.079, 5.672, 20.644], [1.862, 2.962, 19.575], [3.597, 5.302, 22.812], [8.805, 2.908, 19.604], [8.862, 3.89, 23.297], [8.855, 5.264, 24.764], [7.2, 1.73, 19.109], [5.345, 4.19, 21.048], [8.864, 0.012, 24.774], [5.359, 0.013, 24.777], [5.356, 9.143, 23.304], [3.644, 5.534, 20.679], [3.605, 0.05, 22.82], [1.757, 1.484, 20.962], [0.111, 2.775, 23.015], [3.602, 6.553, 24.398], [1.859, 3.892, 23.301], [0.141, 0.281, 20.707], [0.11, 0.052, 22.816], [0.105, 8.026, 23.008], [5.362, 2.455, 24.824], [1.851, 7.705, 24.827], [8.852, 4.167, 21.191], [7.018, 7.004, 19.013], [5.331, 1.414, 20.783], [3.61, 1.305, 24.404], [7.251, 4.243, 19.138], [0.116, 7.212, 19.117], [6.909, 9.484, 19.22], [1.861, 2.454, 24.831], [5.356, 7.702, 24.826], [0.098, 4.18, 19.209], [5.34, 3.036, 17.278], [7.104, 6.555, 24.393], [3.45, 1.724, 19.112], [7.101, 5.301, 22.808], [5.334, 8.17, 19.65], [8.857, 9.143, 23.3], [0.111, 1.304, 24.404], [10.394, 1.651, 18.843], [8.813, 6.67, 20.804], [8.705, 8.207, 19.262], [7.113, 2.776, 23.01], [8.852, 7.705, 24.825], [8.974, 9.394, 20.928], [1.859, 4.159, 21.181], [1.854, 9.143, 23.301], [3.604, 8.026, 23.014], [8.904, 1.442, 21.0], [1.875, 6.672, 20.881], [1.855, 5.263, 24.774], [8.86, 2.455, 24.831], [0.832, 9.806, 19.03], [0.105, 6.557, 24.398], [1.714, 8.751, 14.401], [2.184, 10.15, 15.554], [6.123, 0.388, 16.508], [6.53, 5.422, 16.498], [2.82, 8.662, 16.608], [3.821, 4.11, 14.288], [0.84, 0.678, 16.187], [10.437, 0.085, 17.623], [0.373, 3.878, 16.115], [6.868, 0.562, 11.554], [10.366, 1.442, 11.478], [3.443, 4.213, 19.166], [9.61, 7.597, 14.726], [5.388, 6.71, 21.026]]}, "structure_after_r2SCAN": {"cell_angstrom": [10.5, 10.5, 30.0], "elements": "O Si O O O Si Si Si Si O O Si O O O O Si O O O O O O Si O Si O O O O O Si O O O O Si O O Si O O Si O Si Si O O O Si Si Si Si O Si Si O Si O O O Si Si O O O O O O O O O O Hf O O O Hf Hf Hf O O O Hf O O O O Hf Hf Hf Hf O Hf Hf O O O O O Hf Hf O O O Hf Hf Hf O O O O O O O Hf O O O O O O O Hf O O Hf Hf Hf O O Hf O O O O Hf O O O O O O Hf O Ga Cs Cs O Cs O Ga Cs O Cs O Cs O", "tags": "10011101111111000001100011010111011110101011100001010001110100000111000122221112212121111111212211222121222122221112111221121212211122112211221211111111111111", "positions_angstrom": [[5.458, 1.706, 13.054], [4.524, 10.298, 5.832], [1.972, 4.996, 6.378], [3.29, 0.244, 9.638], [0.803, 4.428, 10.027], [3.582, 1.538, 10.62], [3.104, 3.962, 6.949], [2.639, 7.767, 15.275], [4.366, 8.036, 12.933], [1.089, 8.055, 10.37], [8.637, 4.462, 14.499], [6.871, 6.801, 11.512], [3.146, 1.007, 12.105], [7.007, 3.436, 12.638], [4.598, 0.019, 7.47], [3.506, 0.895, 5.169], [0.924, 6.164, 6.844], [7.426, 4.479, 6.226], [9.435, 8.549, 8.542], [2.011, 6.35, 15.471], [3.77, 0.643, 14.706], [1.912, 10.171, 6.774], [0.801, 6.593, 8.413], [9.848, 1.529, 6.177], [7.749, 6.126, 12.704], [8.162, 4.53, 13.015], [3.828, 8.836, 5.608], [4.858, 9.577, 12.823], [4.62, 3.964, 6.281], [0.87, 6.108, 12.084], [2.895, 5.786, 10.574], [10.396, 7.515, 9.375], [3.237, 8.404, 8.127], [5.072, 2.12, 10.603], [7.372, 2.919, 10.341], [4.144, 7.609, 14.482], [4.317, 0.583, 13.207], [7.57, 10.186, 7.426], [9.414, 4.295, 11.896], [2.565, 8.672, 6.652], [7.368, 8.33, 11.109], [9.697, 3.078, 6.583], [6.396, 2.179, 11.638], [5.41, 7.037, 12.191], [2.001, 6.988, 11.27], [2.15, 1.126, 6.052], [9.974, 0.565, 7.49], [9.91, 5.659, 6.46], [6.497, 2.114, 6.813], [2.45, 4.406, 9.814], [7.138, 0.727, 6.242], [6.95, 9.81, 10.506], [8.919, 4.444, 6.931], [8.658, 4.427, 8.55], [4.135, 9.626, 8.755], [7.29, 4.295, 9.506], [5.558, 9.447, 9.63], [10.365, 5.281, 11.072], [6.092, 4.233, 8.428], [3.0, 7.904, 12.075], [2.488, 2.455, 6.948], [8.942, 10.105, 8.308], [6.124, 3.7, 6.884], [1.508, 7.546, 6.17], [8.492, 1.073, 5.397], [6.91, 5.682, 10.326], [8.349, 10.394, 9.767], [9.545, 6.462, 10.277], [3.309, 4.565, 8.414], [6.03, 0.002, 5.296], [0.724, 1.404, 5.32], [2.666, 2.86, 10.309], [4.065, 3.42, 22.539], [5.815, 4.537, 22.82], [0.568, 5.947, 22.338], [5.808, 5.908, 24.289], [4.157, 10.064, 18.751], [7.511, 0.985, 20.215], [7.539, 6.163, 20.206], [7.568, 1.954, 23.93], [7.566, 0.697, 22.348], [4.209, 7.553, 18.636], [2.314, 0.658, 24.302], [5.746, 3.503, 18.74], [7.562, 8.671, 22.531], [5.78, 10.066, 20.76], [2.315, 10.01, 20.674], [9.444, 9.794, 17.066], [2.442, 8.738, 18.863], [4.007, 0.958, 20.188], [0.524, 6.289, 20.163], [2.347, 3.633, 19.118], [4.053, 5.948, 22.339], [9.237, 3.518, 19.155], [9.319, 4.536, 22.823], [9.312, 5.91, 24.29], [7.646, 2.323, 18.656], [5.802, 4.814, 20.584], [9.32, 0.658, 24.3], [5.816, 0.659, 24.303], [5.813, 9.789, 22.83], [4.109, 6.18, 20.208], [4.062, 0.696, 22.346], [2.16, 2.128, 20.447], [0.568, 3.421, 22.541], [4.059, 7.199, 23.924], [2.316, 4.538, 22.827], [0.581, 0.889, 20.248], [0.567, 0.698, 22.342], [0.561, 8.672, 22.534], [5.819, 3.101, 24.35], [2.308, 8.351, 24.354], [9.306, 4.813, 20.711], [7.465, 7.598, 18.559], [5.766, 2.025, 20.307], [4.067, 1.951, 23.93], [7.669, 4.84, 18.684], [0.512, 7.772, 18.632], [7.369, 10.094, 18.772], [2.318, 3.1, 24.357], [5.813, 8.348, 24.352], [0.557, 4.743, 18.749], [5.787, 3.551, 16.849], [7.56, 7.201, 23.919], [3.886, 2.34, 18.648], [7.558, 5.947, 22.334], [5.784, 8.797, 19.196], [9.313, 9.789, 22.826], [0.567, 1.95, 23.93], [10.685, 2.197, 18.297], [9.256, 7.3, 20.37], [9.134, 8.784, 18.847], [7.569, 3.422, 22.536], [9.309, 8.351, 24.351], [9.409, 10.027, 20.47], [2.342, 4.81, 20.708], [2.311, 9.789, 22.827], [4.061, 8.672, 22.54], [9.353, 2.081, 20.559], [2.328, 7.294, 20.328], [2.312, 5.909, 24.3], [9.317, 3.101, 24.357], [1.18, 10.375, 18.55], [0.561, 7.203, 23.924], [1.831, 8.86, 14.319], [2.306, 10.297, 15.406], [6.938, 1.121, 15.99], [6.579, 6.128, 16.17], [2.752, 8.814, 16.598], [4.09, 3.904, 14.704], [1.044, 1.039, 15.678], [10.666, 0.629, 17.211], [0.517, 4.013, 15.721], [6.936, 0.562, 11.537], [10.36, 1.374, 11.624], [3.937, 4.842, 18.689], [9.766, 7.654, 14.789], [5.844, 7.346, 20.58]]}, "run_times": ["melt and quench of 2 cells with the learned potential PET-MAD, 64 runs (158 atoms): 3,193 to 6,081 s each on 4 vCPUs (AMD EPYC).", "r²SCAN relaxation, 125 runs (158 atoms): 126 to 1,366 s each on 16 vCPUs (AMD EPYC, Intel Xeon).", "HSE06 single point, 4 runs (158 atoms): 643 to 978 s each on 16 vCPUs (AMD EPYC, Intel Xeon)."]}